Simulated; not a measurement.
{"property": "how strain changes a hop's barrier", "host": "rock-salt MgO", "formula": "MgO", "defect": "Sc on a site of Mg paired with a vacancy of Mg", "symbol": "Sc_Mg–v_Mg", "method": "Plane-wave PAW DFT, in a supercell of 160 sites with one k-point away from Γ, Gaussian smearing of 0.01 eV and no symmetry, at 0 K and without vibrations, dispersion or spin–orbit coupling. The starts are the lowest form and the highest saddle of the lowest path for long-range travel that a search with elastic bands had found in r²SCAN, without strain and with an older build. That path keeps the vacancy within 4.3 Å of the guest. r²SCAN relaxed the atoms to 0.005 eV/Å without strain, and to 0.01 at each strain of the series. The saddle, to twice those forces, came from a minimum-mode search that tested its curvature and order once but not its ends, and was mostly followed by relaxations across that mode and our own Newton steps along it. HSE06 and PBEsol each moved the atoms again, without strain. Each method has its own lattice and elastic constants, and its cutoff's middle is 570 eV in r²SCAN, 510 eV in HSE06 and 510 eV in PBEsol. Each relaxed cell was searched for lower electronic states. A strained one starts from the unstrained structure and magnetic order, so another form may come lower under strain. Dipoles come from the stress less the perfect supercell's, averaged over the defect's own symmetry. Charged formation energies have Kumagai and Oba's correction, with r²SCAN's static permittivity and its slope in the strain. Their dipoles take the band edge's own slope, in place of the program's estimated offset. A barrier is a plain difference of energies.", "known_error": "This kind missed its check against measurements. The main methods missed five measured migration volumes, all small, by 93% of their mean size on average. Only one was in a host with a gap, germanium, where r²SCAN has the right sign but over twice the size. No saddle's anisotropy was checked. A migration volume can depend on the supercell's size, mostly in oxides and Ge. In r²SCAN a larger supercell changed 13 of 77 migration volumes by over 10% and 0.5 Å³, with a median of 19% among those. Ten of them were among the 32 in oxides, and two among the five in Ge.", "definitions": "Strain and stress are positive in tension. The conventional cell's a lies along x and its b in the plane of x and y, and tensors are listed as xx, yy, zz, yz, xz and xy. The elastic dipole is minus the formation energy's slope in the strain, with the atoms' chemical potentials fixed. The relaxation volume is that energy's slope in the pressure, where 1 Å³ is 6.24 meV/GPa. It's the crystal's change of volume at a fixed number of sites. An atom's listed neighbours are only its nearest, and may leave out bonds that are over about a tenth longer. So these volumes and the series leave out the new site that a vacancy's atom may take elsewhere, which its formation volume and enthalpy would include. A charged defect's values depend on where its electrons go, and have the Fermi level tied to the valence band's top unless they name the conduction band. Where a strain splits either edge, dipoles and slopes take its mean. The barrier is the saddle's energy over the lowest form's, which needn't lie beside it, and leaves out the defect's formation. The migration dipole is the saddle's less the mean over the lowest form's orientations, and a positive migration volume means that pressure raises the barrier. Under biaxial strain the crystal is a film on the named plane with a free face, and under uniaxial stress a bar along the named direction with free sides, both by linear elasticity. Slopes are for the printed orientation under each equivalent plane or direction. The series takes at each sign the one that lowers the energy most, as if the defect could turn, and does so for the form and the saddle separately, so it gives the easiest copy of this hop, which needn't be enough for long-range travel. The barrier's slopes hold only while a strain splits the lowest form's orientations by less than kT.", "notes": ["This charge needn't be the stable one at a given Fermi level.", "The series changes the barrier by more than the margin at which the search met another form. No such rival was strained, so at the larger strains this needn't be the barrier to travel."], "host_crystal": {"space_group": "Fm-3m", "a_b_c_Å": {"r²SCAN": [4.204, 4.204, 4.204], "HSE06": [4.202, 4.202, 4.202], "PBEsol": [4.215, 4.215, 4.215]}, "volume_per_atom_Å3": {"r²SCAN": 9.29, "HSE06": 9.27, "PBEsol": 9.36}, "bulk_modulus_GPa": {"r²SCAN": 167, "HSE06": 167, "PBEsol": 157}, "elastic_constants_in_r²SCAN_GPa": {"C11": 310, "C12": 95, "C44": 157}, "band_gap_eV": {"r²SCAN": 5.69, "HSE06": 6.55, "PBEsol": 4.62}, "gap_under_pressure_meV_per_GPa": {"r²SCAN": 61.2, "HSE06": 64.5, "PBEsol": 61.0}}, "lowest_form": {"charge": -1, "net_spin_μB": 0, "structure_in_r²SCAN": {"point_group_within_0.1_Å": "mm2", "in_words": "One Sc has 6 O at 2.03 to 2.19 Å and 4 Mg at 2.94 Å, and lies on a site of Mg, which in the perfect crystal has 6 neighbours at a mean 2.10 Å. A site of Mg, which in the perfect crystal has 6 neighbours at a mean 2.10 Å, is empty, with 6 O at 2.24 Å from its middle.", "nearest_atoms_Å": ["Sc -1.01 -1.01 0.00", "O -1.23 1.01 0.00", "O 1.00 -1.23 0.00", "O -1.09 -1.09 -2.10", "O -1.09 -1.09 2.10", "O -3.20 -1.10 0.00", "O -1.10 -3.20 0.00", "O 1.00 3.25 0.00", "O 1.00 1.00 2.24", "O 1.00 1.00 -2.24", "O 3.25 1.00 0.00", "Mg -1.03 1.05 2.10", "Mg -1.03 1.05 -2.10", "Mg 1.05 -1.03 2.10", "Mg 1.05 -1.03 -2.10"]}, "Bader_charges_and_volumes_in_r²SCAN": "Sc +2.04 e and 8.0 Å³; the perfect host's Mg +1.74 e and 4.4 Å³; the perfect host's O -1.74 e and 14.1 Å³", "elastic_dipole_eV": {"r²SCAN": [5.2, 5.2, 6.2, 0.0, 0.0, -0.5], "HSE06": [5.4, 5.4, 6.5, 0.0, 0.0, -0.5], "PBEsol": [4.2, 4.2, 5.2, 0.0, 0.0, -0.4]}, "relaxation_volume_Å3": {"r²SCAN": 5.3, "HSE06": 5.6, "PBEsol": 4.6}, "relaxation_volume_with_the_Fermi_level_at_the_conduction_band_Å3": {"r²SCAN": -4.5, "HSE06": -4.8, "PBEsol": -5.1}}, "saddle": {"charge": -1, "net_spin_μB": 0, "structure_in_r²SCAN": {"point_group_within_0.1_Å": "mm2", "in_words": "One Sc lies between the sites, with 2 O at 1.88 Å, 2 O at 2.23 Å and 2 Mg at 2.60 to 2.61 Å. A site of Mg, which in the perfect crystal has 6 neighbours at a mean 2.10 Å, is empty, with 2 O at 2.00 to 2.08 Å and 4 O at 2.23 to 2.39 Å from its middle. A site of Mg, which in the perfect crystal has 6 neighbours at a mean 2.10 Å, is empty, with 2 O at 2.00 to 2.07 Å and 4 O at 2.23 to 2.39 Å from its middle. The host's other largest moves are O by 0.38 Å and O by 0.38 Å.", "nearest_atoms_Å": ["Sc 0.00 0.00 -0.14", "O -1.32 1.32 0.10", "O 1.32 -1.32 0.10", "O 0.94 0.94 -1.93", "O -0.94 -0.94 -1.93", "O -0.99 -0.99 2.14", "O 0.99 0.99 2.14", "O -3.28 -1.02 0.07", "O 3.28 1.02 0.07", "O -1.02 -3.29 0.07", "O 1.02 3.29 0.07", "Mg 1.17 -1.17 -2.15", "Mg -1.17 1.17 -2.15"]}, "Bader_charges_and_volumes_in_r²SCAN": "Sc +2.01 e and 9.2 Å³", "elastic_dipole_eV": {"r²SCAN": [12.8, 12.8, 3.2, 0.0, 0.0, -11.9], "HSE06": [13.0, 13.0, 3.7, 0.0, 0.0, -11.7], "PBEsol": [11.7, 11.7, 3.2, 0.0, 0.0, -10.9]}, "relaxation_volume_Å3": {"r²SCAN": 9.2, "HSE06": 9.5, "PBEsol": 9.0}, "relaxation_volume_with_the_Fermi_level_at_the_conduction_band_Å3": {"r²SCAN": -0.6, "HSE06": -0.8, "PBEsol": -0.8}}, "hop": {"largest_moves_between_its_ends": "Sc by (1.9, 1.9, 0.0) Å", "barrier_eV": {"r²SCAN": 2.99, "HSE06": 2.98, "PBEsol": 2.86}, "migration_dipole_eV": {"r²SCAN": [7.3, 7.3, -2.3, 0.0, 0.0, -11.9], "HSE06": [7.2, 7.2, -2.1, 0.0, 0.0, -11.7], "PBEsol": [7.2, 7.2, -1.3, 0.0, 0.0, -10.9]}, "migration_volume_Å3": {"r²SCAN": 3.9, "HSE06": 3.9, "PBEsol": 4.4}, "slopes_of_the_barrier": {"meV_per_%_of_biaxial_strain": {"(0 0 1)": {"r²SCAN": -159, "HSE06": -158, "PBEsol": -151}, "(0 1 0), (1 0 0)": {"r²SCAN": -5, "HSE06": -5, "PBEsol": -14}}, "meV_per_%_of_strain_under_uniaxial_stress": {"[1 1 0]": {"r²SCAN": 49, "HSE06": 48, "PBEsol": 44}, "[1 -1 0]": {"r²SCAN": -201, "HSE06": -198, "PBEsol": -186}, "[1 0 -1], [0 1 1], [1 0 1], [0 1 -1]": {"r²SCAN": -2, "HSE06": -2, "PBEsol": -7}}}, "classical_rates_with_an_assumed_prefactor_of_1e13_per_s": {"at_400_°C": {"log10_of_hops_per_s": {"r²SCAN": -9.4, "HSE06": -9.3, "PBEsol": -8.4}, "factor_at_1_GPa_of_pressure": {"r²SCAN": 0.66, "HSE06": 0.65, "PBEsol": 0.62}, "range_of_the_methods_in_decades": 1.0}}}, "agreement_of_the_methods": "Each of the defect's volumes and slopes has 3 methods. Of the 9 that aren't close to zero, they agree on every sign, and their range is a median 12% of the largest size.", "series_in_r²SCAN": {"hydrostatic_pressure": {"volume_change_%": [-1.5, 0.0, 1.5], "pressure_GPa": [2.58, 0.0, -2.42], "lowest_form": {"mean_distance_from_Sc_to_its_6_nearest_O_Å": [2.099, 2.107, 2.115], "mean_distance_from_an_empty_site_of_Mg_to_its_neighbours_Å": [2.224, 2.239, 2.255]}, "saddle": {"mean_distance_from_Sc_to_its_2_nearest_O_Å": [1.877, 1.883, 1.889], "mean_distance_from_an_empty_site_of_Mg_to_its_neighbours_Å": [2.206, 2.22, 2.234]}, "barrier_eV": [3.052, 2.995, 2.931]}, "biaxial_strain_on_(0 0 1)_unless_another_is_named": {"strain_%": [-2.0, -1.0, 0.0, 1.0, 2.0], "stress_GPa": [-7.88, -3.7, 0.0, 3.26, 6.12], "volume_change_per_unit_strain": 1.39, "lowest_form": {"plane": ["(0 0 1)", "(0 0 1)", null, "(0 1 0)", "(0 1 0)"], "mean_distance_from_Sc_to_its_6_nearest_O_Å": [2.091, 2.099, 2.107, 2.114, 2.121], "mean_distance_from_an_empty_site_of_Mg_to_its_neighbours_Å": [2.211, 2.226, 2.239, 2.254, 2.269]}, "saddle": {"plane": ["(0 1 0)", "(0 1 0)", null, "(0 0 1)", "(0 0 1)"], "mean_distance_from_Sc_to_its_2_nearest_O_Å": [1.881, 1.882, 1.883, 1.896, 1.908], "mean_distance_from_an_empty_site_of_Mg_to_its_neighbours_Å": [2.194, 2.206, 2.22, 2.231, 2.243]}, "barrier_eV": [2.95, 2.989, 2.995, 2.841, 2.688]}, "uniaxial_stress_along_[1 1 0]_unless_another_is_named": {"strain_%": [-1.0, 0.0, 1.0], "stress_GPa": [-3.4, 0.0, 3.19], "volume_change_per_unit_strain": 0.66, "lowest_form": {"direction": ["[1 1 0]", null, "[1 0 -1]"], "mean_distance_from_Sc_to_its_6_nearest_O_Å": [2.104, 2.107, 2.11], "mean_distance_from_an_empty_site_of_Mg_to_its_neighbours_Å": [2.233, 2.239, 2.247]}, "saddle": {"direction": ["[1 1 0]", null, "[1 -1 0]"], "mean_distance_from_Sc_to_its_2_nearest_O_Å": [1.88, 1.883, 1.893], "mean_distance_from_an_empty_site_of_Mg_to_its_neighbours_Å": [2.214, 2.22, 2.224]}, "barrier_eV": [2.955, 2.995, 2.798]}}, "run_times": ["r²SCAN relaxation and search for lower states of the perfect supercell, in the DFT code (160 atoms): 104 s on 8 vCPUs (AMD EPYC).", "r²SCAN relaxation and search for lower states, in the DFT code (159 atoms): 141 s on 8 vCPUs (AMD EPYC).", "r²SCAN relaxations and searches for lower states under strain of the perfect supercell, in the DFT code, 6 runs (160 atoms): 143 to 324 s each on 8 vCPUs (AMD EPYC).", "r²SCAN relaxations and searches for lower states under strain, in the DFT code (159 atoms): 1,550 s on 8 vCPUs (AMD EPYC 9755).", "r²SCAN saddle search and search for lower states, in the DFT code (159 atoms): 403 s on 8 vCPUs (AMD EPYC).", "r²SCAN saddle searches and searches for lower states under strain, in the DFT code (159 atoms): 1,465 s on 8 vCPUs (AMD EPYC 9755).", "HSE06 relaxation and search for lower states of the perfect supercell, in the DFT code (160 atoms): 27 s on one H100.", "HSE06 relaxation and search for lower states, in the DFT code (159 atoms): 30 s on one H100.", "HSE06 saddle search and search for lower states, in the DFT code (159 atoms): 25 s on one H100.", "PBEsol relaxation and search for lower states of the perfect supercell, in the DFT code (160 atoms): 60 s on 8 vCPUs (AMD EPYC).", "PBEsol relaxation and search for lower states, in the DFT code (159 atoms): 88 s on 8 vCPUs (AMD EPYC 9755).", "PBEsol saddle search and search for lower states, in the DFT code (159 atoms): 119 s on 8 vCPUs (Intel Xeon)."]}